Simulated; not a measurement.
{"material": "amorphous Ta₉₅W₅ oxide", "family": "optical oxide films and glasses", "design": {"base": "Ta", "second": "W", "second_percent": 5, "third": null, "third_percent": 0, "fourth": null, "fourth_percent": 0}, "nominal_atomic_percent": {"O": 71.63, "Ta": 26.95, "W": 1.42}, "method": "One cell of this glass, which learned potentials quenched from the melt and DFT then relaxed. One cell's values scatter about the glass's. Springs kept the hot anions from pairing. So fast a quench leaves more disorder than a real glass has, and the composition may really crystallise or unmix. VASP then calculated the cells in r²SCAN+rVV10 at one k-point, without spin. A cell counts as relaxed if no force is over 0.15 eV/Å. A learned potential proposes how the ions follow a strain or a field, and directions in which it slides are pinned. That can leave one cell's modulus a fifth too high. The moduli are Voigt's averages, an upper bound. Neighbours are counted within 1.32 times the cation's usual distance to its three nearest anions, and their means are over the cations. The mean bond length averages each kind of bond's median. The formation energy is from the elements' crystals and molecules, whose runs had their own cutoff and k-meshes, with no correction. The electrons' responses are plain r²SCAN's. The spectrum is of independent electrons on a finer mesh, with the empty bands raised by HSE06's shift. Tauc's line is fitted where α is 30,000 to 200,000 per cm, and no gap is given where it ends well below the cells' lowest transitions. The index is at 633 nm, from ε∞ in a finite field, with that spectrum's dispersion.", "check_against_measurements": {"summary": "Against measurements on dense films and bulk glasses of oxides and oxynitrides, this method's mean error, and its root-mean-square error in a change, were: density 1% low and 5% (45 cases); Young's modulus 18% low and 21% (29 cases); index 1% high and 3% (34 cases); dielectric constant κ 3% low and 37% (76 cases); Tauc gap 13% low and 23% (31 cases, and 1 with no value). Over amorphous materials of all sorts, they were 1% high and 2% for 50 bond lengths, and 1% high and 13% for 53 coordination numbers. No formation energy or thermal conductivity was compared.", "properties": {"density": {"bar": "met", "least_change_taken_as_resolved": "12%"}, "Young's modulus": {"bar": "missed, with an error in a change of 21% (23% among films), against a bar of 11% and 64% for predicting no change", "least_change_taken_as_resolved": "26%"}, "refractive index": {"bar": "missed, with an error in a change of 4.1% among films, against a bar of 3.5% and 19% for predicting no change", "least_change_taken_as_resolved": "7%"}, "dielectric constant κ": {"bar": "missed, with an error in a change of 37% (45% among films), against a bar of 15% and 90% for predicting no change", "least_change_taken_as_resolved": "57%"}, "Tauc gap": {"bar": "missed, with an error in a change of 23%, against a bar of 9% and 39% for predicting no change", "least_change_taken_as_resolved": "26%"}, "mean bond length": {"bar": "missed, with an error in a change of 2.7% among films, against a bar of 2% and 22% for predicting no change", "least_change_taken_as_resolved": "4%"}, "mean coordination number": {"bar": "missed, with an error in a change of 13% (15% among films), against a bar of 10% and 69% for predicting no change", "least_change_taken_as_resolved": "17%"}}}, "atoms_in_the_cell": {"O": 73, "Ta": 28, "W": 1}, "density_g_per_cm3": 7.56, "youngs_modulus_gpa": 100.089, "mean_coordination": 5.621, "mean_bond_length_angstrom": 1.952, "formation_energy_ev_per_atom": -3.002, "bulk_modulus_gpa": 78.72, "shear_modulus_gpa": 38.852, "failures": [], "structure_from_the_learned_potential": {"cubic_cell_side_angstrom": 11.277, "positions_angstrom": {"O": [[0.486, 1.043, 7.196], [2.115, 8.089, 2.697], [0.244, 10.18, 9.517], [6.44, 8.685, 0.145], [5.755, 10.53, 2.167], [9.28, 4.11, 3.317], [0.502, 5.885, 6.782], [4.743, 0.402, 9.849], [9.123, 9.181, 9.437], [5.933, 5.368, 6.948], [9.212, 8.434, 5.525], [9.514, 1.724, 8.432], [2.281, 2.267, 5.563], [2.887, 1.8, 11.157], [10.97, 7.53, 10.569], [10.548, 1.797, 4.545], [4.062, 4.097, 10.997], [11.023, 9.616, 3.511], [10.376, 5.17, 0.671], [6.92, 1.75, 7.48], [10.203, 10.07, 7.196], [10.276, 11.271, 0.065], [7.508, 0.31, 0.485], [1.745, 6.274, 9.228], [7.759, 4.127, 1.102], [10.564, 3.557, 6.86], [6.845, 2.297, 2.906], [3.673, 6.043, 3.093], [4.516, 3.517, 5.084], [5.019, 10.977, 7.209], [2.58, 10.847, 1.354], [0.628, 2.048, 1.516], [6.725, 5.781, 4.236], [3.247, 5.267, 6.968], [3.66, 8.952, 10.362], [1.417, 0.448, 3.362], [5.141, 6.416, 9.214], [6.523, 2.68, 10.123], [10.818, 4.724, 9.215], [7.673, 3.249, 5.23], [9.742, 6.913, 2.962], [5.326, 4.402, 2.38], [4.791, 7.42, 5.572], [9.082, 9.173, 0.737], [1.805, 5.435, 0.596], [9.084, 1.827, 1.973], [5.681, 8.814, 8.84], [0.969, 8.4, 7.591], [4.363, 2.812, 8.332], [5.437, 1.134, 4.802], [2.513, 10.684, 8.308], [7.649, 10.327, 7.315], [5.364, 2.082, 0.846], [5.291, 8.026, 3.092], [0.189, 2.308, 10.152], [2.19, 7.295, 5.406], [7.487, 6.579, 1.735], [0.462, 9.34, 0.923], [9.606, 7.103, 8.074], [3.396, 9.723, 4.049], [8.102, 0.735, 4.915], [7.191, 7.726, 7.07], [9.049, 5.724, 5.825], [3.594, 8.065, 7.706], [6.153, 10.021, 5.008], [4.73, 6.489, 0.772], [1.263, 10.561, 5.7], [1.825, 3.247, 7.936], [8.048, 9.512, 3.019], [8.817, 2.48, 10.744], [3.142, 3.282, 2.304], [3.925, 1.133, 3.004], [8.233, 4.305, 7.92]], "Ta": [[7.356, 4.971, 5.802], [8.818, 8.778, 7.474], [0.062, 2.565, 8.229], [5.038, 7.77, 10.504], [10.411, 1.748, 0.34], [5.859, 6.343, 2.607], [2.098, 6.898, 7.343], [7.352, 9.91, 1.227], [0.765, 10.239, 7.56], [3.492, 4.938, 1.28], [3.492, 7.669, 4.14], [5.425, 7.217, 7.383], [9.035, 5.327, 1.948], [0.946, 1.048, 5.109], [6.682, 0.205, 6.252], [4.257, 10.231, 8.754], [9.496, 8.588, 3.731], [7.96, 2.646, 8.731], [7.273, 2.309, 0.847], [3.374, 3.437, 6.847], [2.425, 1.434, 1.653], [4.956, 10.751, 3.805], [10.129, 5.41, 7.384], [4.963, 2.738, 3.45], [0.441, 5.826, 10.512], [1.403, 9.75, 2.443], [4.558, 2.303, 10.274], [8.756, 2.207, 3.929]], "W": [[10.438, 9.355, 10.712]]}}, "structure_relaxed_by_dft": {"cubic_cell_side_angstrom": 11.213, "positions_angstrom": {"O": [[0.494, 1.076, 7.151], [2.079, 7.958, 2.635], [0.226, 10.21, 9.48], [6.45, 8.623, 0.137], [5.728, 10.49, 2.127], [9.235, 4.084, 3.299], [0.527, 5.872, 6.708], [4.739, 0.356, 9.77], [9.052, 9.147, 9.423], [5.822, 5.231, 6.925], [9.161, 8.409, 5.515], [9.472, 1.759, 8.366], [2.329, 2.271, 5.541], [2.838, 1.781, 11.073], [10.917, 7.495, 10.491], [10.496, 1.791, 4.529], [4.041, 4.055, 10.923], [10.98, 9.573, 3.481], [10.308, 5.116, 0.626], [6.877, 1.713, 7.453], [10.089, 10.046, 7.183], [10.211, 0.007, 0.111], [7.479, 0.319, 0.442], [1.748, 6.246, 9.158], [7.701, 4.12, 1.108], [10.51, 3.542, 6.77], [6.811, 2.281, 2.892], [3.653, 5.966, 3.107], [4.535, 3.519, 5.044], [4.943, 10.909, 7.124], [2.589, 10.769, 1.325], [0.625, 2.102, 1.534], [6.689, 5.752, 4.231], [3.26, 5.321, 6.942], [3.653, 8.883, 10.32], [1.415, 0.455, 3.329], [5.04, 6.331, 9.167], [6.481, 2.673, 10.091], [10.786, 4.654, 9.121], [7.64, 3.245, 5.213], [9.699, 6.872, 2.961], [5.308, 4.38, 2.342], [4.727, 7.339, 5.546], [9.083, 9.094, 0.805], [1.789, 5.408, 0.586], [9.03, 1.814, 1.97], [5.699, 8.712, 8.776], [0.921, 8.383, 7.6], [4.354, 2.792, 8.296], [5.4, 1.102, 4.764], [2.482, 10.638, 8.28], [7.526, 10.198, 7.286], [5.308, 2.032, 0.867], [5.229, 8.004, 3.088], [0.219, 2.29, 10.108], [2.121, 7.344, 5.376], [7.448, 6.572, 1.721], [0.502, 9.291, 0.903], [9.547, 7.041, 8.068], [3.283, 9.662, 3.953], [8.058, 0.712, 4.904], [7.161, 7.522, 7.002], [9.027, 5.709, 5.742], [3.582, 8.119, 7.669], [6.092, 9.925, 4.973], [4.709, 6.454, 0.784], [1.259, 10.504, 5.672], [1.843, 3.276, 7.862], [7.978, 9.478, 3.03], [8.772, 2.492, 10.667], [3.143, 3.243, 2.295], [3.891, 1.099, 2.993], [8.182, 4.312, 7.847]], "Ta": [[7.316, 4.959, 5.824], [8.75, 8.715, 7.469], [0.087, 2.619, 8.201], [5.033, 7.706, 10.445], [10.356, 1.77, 0.363], [5.833, 6.308, 2.616], [2.067, 6.918, 7.294], [7.335, 9.865, 1.215], [0.722, 10.239, 7.541], [3.487, 4.903, 1.248], [3.434, 7.605, 4.09], [5.365, 7.115, 7.341], [9.0, 5.317, 1.938], [0.969, 1.068, 5.102], [6.633, 0.197, 6.2], [4.218, 10.103, 8.654], [9.444, 8.556, 3.718], [7.91, 2.652, 8.688], [7.227, 2.305, 0.836], [3.423, 3.478, 6.807], [2.398, 1.414, 1.659], [4.903, 10.651, 3.759], [10.084, 5.385, 7.295], [4.934, 2.711, 3.406], [0.45, 5.787, 10.439], [1.445, 9.676, 2.452], [4.52, 2.218, 10.221], [8.716, 2.205, 3.918]], "W": [[10.401, 9.321, 10.686]]}}, "run_times": ["melt and quench on the learned potential PET-MAD-S 1.6 (with VASP's single points, to correct its pressure), 6 runs (99 to 102 atoms): 6,195 to 11,674 s each on 4 vCPUs (AMD EPYC, Intel Xeon).", "r²SCAN+rVV10 relaxation in VASP, 6 runs (99 to 102 atoms): 720 to 4,163 s each on 16 vCPUs (AMD EPYC, Intel Xeon).", "r²SCAN response to a field in VASP, 4 runs (99 to 102 atoms): 2,577 to 5,263 s each on 16 vCPUs (AMD EPYC).", "r²SCAN+rVV10 force constants in VASP, 4 runs (99 to 102 atoms): 669 to 727 s each on 16 vCPUs (AMD EPYC, Intel Xeon).", "r²SCAN+rVV10 elastic constants in VASP, 6 runs (99 to 102 atoms): 1,139 to 1,977 s each on 16 vCPUs (AMD EPYC, Intel Xeon).", "HSE06 levels in VASP, 4 runs (99 to 102 atoms): 262 to 434 s each on 16 vCPUs (AMD EPYC, Intel Xeon).", "r²SCAN optical spectrum in VASP, 4 runs (99 to 102 atoms): 647 to 1,040 s each on 16 vCPUs (AMD EPYC).", "r²SCAN response to a field in VASP (again, by damped steps, as the Born charges had missed their sum rule) (99 atoms): 6,047 s on 16 vCPUs (AMD EPYC)."]}